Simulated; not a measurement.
{"formula": "YbVO4", "space_group": "I4_1/amd", "property": "relaxed structure and ground state", "method": {"name": "BLYP", "program": "dft", "in_general": "The crystal is relaxed with density functional theory in a plane-wave PAW code, using BLYP, a GGA functional, with spin. DFT starts from a learned potential's guess (PET-MAD or PET-OMat) where that lies near the starting structure, and from the starting structure too where the guess goes far. A few collinear magnetic orders are tried wherever a moment survives, and the relaxation keeps the starting symmetry unless such an order lowers it. All this is at 0 K, for perfectly ordered crystals, without zero-point energy, spin–orbit coupling, a Hubbard U or long-range dispersion forces.", "caveats": ["The ground state's runs didn't search the filling of the open d or f shell, so a state of lower energy, perhaps with a gap, may have been missed."]}, "notes": ["Yb's 4f electrons are in the valence. Functionals often place such levels poorly, and we haven't tested BLYP on them."], "caution": "Some of these results are doubtful; see the notes after them.", "values": {"volume_Å3_per_atom": 13.78, "density_g_per_cm3": 5.78, "formation_energy_eV_per_atom": -2.866, "band_gap_eV": 0.0, "magnetic_order": "ferromagnetic", "net_spin_moment_μB_per_formula_unit": 1.0, "largest_atomic_spin_moment_μB": 0.8}, "structure": {"origin_choice": 2, "cell": {"a": 7.212, "c": 6.358}, "sites": [["Yb", "4a", 0, 0.75, 0.125], ["V", "4b", 0, 0.25, 0.375], ["O", "16h", 0, 0.0648, 0.2022]], "relaxed_in": "BLYP", "starting_structure": "a calculated one from the Materials Project", "before_relaxation": {"space_group": "I4_1/amd", "origin_choice": 2, "cell": {"a": 7.285, "c": 6.414}, "sites": [["Yb", "4a", 0, 0.75, 0.125], ["V", "4b", 0, 0.25, 0.375], ["O", "16h", 0, 0.0632, 0.2066]]}}, "notes_on_the_results": {"notes": ["Relaxed YbVO₄: space group I4_1/amd, 12 atoms in the primitive cell, 13.78 Å³ per atom, 5.78 g/cm³", "Neighbours: Yb has 8 O (4 at 2.32 and 4 at 2.47 Å) [distorted YbO₈ triangular dodecahedron]. V has 4 O at 1.73 Å [VO₄ tetrahedron, angles 101 to 114°]. O has 1 V at 1.73 Å and 2 Yb at 2.32 and 2.47 Å. The shortest Yb–V distance is 3.18 Å, Yb–Yb 3.94 Å and V–V 3.94 Å.", "Formation energy: −2.866 eV per atom, from fcc Yb (space group Fm-3m), bcc V (space group Im-3m) and O₂ molecules.", "Magnetism: ferromagnetic, with a net moment of 1.00 μB per formula unit (μ₀M = 0.141 T). The moments within atomic spheres, whose radii are about 0.4 of each atom's shortest bond and so grow with it, are Yb 0.80, O 0.05 μB.", "This is the lowest state found from 12 collinear starts. On the structure relaxed from parallel spins, rougher runs with fewer k-points give the states these energies in meV per Yb, by the share of Yb–Yb pairs that are opposed: parallel with another filling of the orbitals, −11.4; parallel, 0; all at 3.94 Å, +12.2; 1/4 at 3.94 Å, +13.1. With each relaxed and with the full k-points, the best other state lies 12.2 meV per Yb higher. The list leaves out further states, from +14.6 up.", "The starting symmetry leaves electrons in a partly filled degenerate level, so strains that split it were tried too, and led to this state. The crystal then relaxed back to that symmetry, or nearly.", "Spin–orbit coupling, which is left out here, splits an f shell's levels by itself, so the real crystal may have no such gain and no such distortion.", "Band gap (BLYP): none, so it is a metal. The density of states at the Fermi level, averaged over about 0.1 eV, is 1.87 per eV per atom. Its spin polarisation is 100%, in favour of the minority spin. It is a half-metal: the majority spin has a gap of 2.97 eV, with the Fermi level 0.25 eV above the gap's lower edge."]}, "run_times": {"this_calculation": ["BLYP single point, 18 runs: from 3 s (12 atoms, 5×5×5 k-mesh, light settings) to 2.1 min (12 atoms, 8×8×8 k-mesh, spin-polarised) on 4 vCPUs, summing to 12 min.", "BLYP single point, 6 runs (spin-polarised): from 9 s (12 atoms, 5×5×5 k-mesh, light settings) to 2.3 min (24 atoms, 64 k-points, light settings) on 16 vCPUs, summing to 5.0 min.", "BLYP relaxation, 5 runs (spin-polarised): from 29 s (12 atoms, 256 k-points, 8 steps) to 4.0 min (24 atoms, 108 k-points, 6 steps) on 16 vCPUs, summing to 9.6 min.", "BLYP single point with band energies (12 atoms, 8×8×8 k-mesh, bands at 146 k-points, spin-polarised): 24 s on 16 vCPUs (AMD EPYC).", "BLYP single point with band energies (12 atoms, 8×8×8 k-mesh, bands at 3 k-points, spin-polarised): 55 s on 4 vCPUs (AMD EPYC).", "Together these used 4.8 vCPU-hours."]}}